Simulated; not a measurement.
{"step": "CH3C(CH3)CH3* → CH3C(CH2)CH3* + H*", "face": "RuAl(100)", "about": "Part of a network of reactions for the thermal atomic layer deposition of RuAl on itself. The slab was cut from the crystal at rev-vdW-DF2's lattice (a = 2.993 Å), and is 8.8 Å thick, with its lowest 57% of atoms held and Al outermost. In rev-vdW-DF2 it had the lowest surface energy of 8 endings of 5 low-index faces that aren't polar, each in its smallest cell, at chemical potentials midway between those of the film's equilibria with its two neighbouring solids. In rev-vdW-DF2's tests of this slab with Cl, CO and an adatom, a finer k-mesh than the energies' moved an energy of adsorption by up to 0.02 eV (0.9%), a wider cell (where the site was the same) by 0.02 eV (0.9%), and more held layers by 0.02 eV (1.2%), where the percentages are of those energies' mean size.", "method": "Plane-wave PAW DFT in our DFT code. rev-vdW-DF2 made the structures and vibrations, from starts that learned potentials proposed, and r²SCAN+rVV10, optB88-vdW and RPBE are single points on those structures. optB88-vdW is close kin to rev-vdW-DF2, so their agreement shows little, and RPBE has no dispersion, so it binds large fragments too weakly. A star marks what is adsorbed. Each fragment is alone in its cell on a clean face, where a film that grows is crowded and rough. Energies are electronic, with no zero-point energy unless they say so. The slab is Al48Ru36, with its lowest 48 atoms held, in a cell of 1.07 nm² by 25 Å, with a dipole correction. Its k-mesh is 2×2 shifted for structures and 3×3 for energies, which are extrapolated from a Gaussian smearing of 0.2 eV. Each energy had a search for lower electronic states. rev-vdW-DF2's also tested for a magnet, and the other methods have spin only where it found one. Wavenumbers are with the slab held still, so by the reduced mass the stretch of a bond to one of its atoms is too low, by up to about half where that atom is much the lighter. Reactants and products are each at their lowest found, and apart, from runs that aren't among those timed here. Atoms count as bonded within 1.22 times the sum of their covalent radii plus 0.1 Å, and hollows of different stacking aren't told apart.", "search": "The learned potential PET-MAD began 18 scans and 40 guesses with the bonds half made, and refined the lowest, which it also tried at 24 other places. Another learned potential climbed from 32 copies of the lowest tops. DFT tried 3 of the lowest paths, and a lower one may exist. Moves between sites and conformers are taken to be faster than the step. One calculator jumped between all these structures, which is the likely cause of any warning on its trajectory's energy.", "known_errors": ["Against 15 barriers of small molecules on Ru, Rh, Ir and NiAl, derived from measurements (three are those of functionals that match molecular beams, one of them RPBE), the mean absolute error was 0.41 eV (46% of the mean size) in rev-vdW-DF2, 0.50 (55%) in r²SCAN+rVV10, 0.35 (39%) in optB88-vdW and 0.16 (18%) in RPBE. On average rev-vdW-DF2 put the 7 from the gas 0.56 eV (77%) too low, the 5 splittings on the surface 0.29 eV (31%) too low and the 3 recombinations 0.28 eV (22%) too high. In rev-vdW-DF2, 29 differences between them of over 0.2 eV (0.87 on average) were 58% off, and 86% had the right sign. So rev-vdW-DF2 missed our pass mark (0.2 eV and 25%, with differences under 50% off and 85% right in sign). RPBE met it. Trends between faces are barely tested. No measured case had a halogen, a precursor or a large ligand, or was on Mo or a silicide.", "A random 162 steps were searched again on PET-MAD alone, about three times as hard and from another seed. In rev-vdW-DF2 its top was over 0.1 eV lower (about 14% of a typical barrier) in 24, and that much higher in 11. Only 10 of the lower ones were converged saddles that lead to the products, and those were at most 0.5 eV lower.", "As a test of the program alone, VASP made r²SCAN+rVV10 single points on the same structures for 1099 steps of smaller fragments without spin. Its barriers differed from our DFT code's by a mean 0.004 eV (0.6% of their mean size), and by at most 0.03."], "outcome": "The top is a saddle that was converged on DFT's forces, with a negative curvature along its mode. DFT relaxations from its two sides gave the structures before and after it. Those could stop at 0.05 eV/Å, so either may be a shelf and no true minimum.", "top_above_the_reactants_eV": {"rev-vdW-DF2": 1.41, "r²SCAN+rVV10": 1.53, "optB88-vdW": 1.39, "RPBE": 1.37, "range": "0.16 eV, 11% of their mean size (0.14 eV without RPBE)"}, "reaction_energy_eV": {"rev-vdW-DF2": 0.42, "r²SCAN+rVV10": 0.69, "optB88-vdW": 0.33, "RPBE": 0.42, "range": "0.36 eV, 77% of their mean size (0.36 eV without RPBE)", "signs": "agree"}, "rates": {"about": "By transition-state theory, at kT/h over the highest in free energy of the top and the two sides, with no tunnelling, diffusion or count of equivalent paths. Where two fragments meet, a constant is per site, and is to be multiplied by both coverages. The adsorbate's atoms vibrate harmonically on a rigid slab, with imaginary modes and those under 50 cm⁻¹ raised to that, which understates the entropy of what is loosely bound.", "°C": [200, 300, 400], "forward": {"rev-vdW-DF2_zero_point_change_to_the_top_eV": -0.14, "rev-vdW-DF2_prefactor_over_the_top_at_300_°C_per_s": "1.2e+13", "log10_rate_constant_per_s": {"rev-vdW-DF2": [-0.6, 1.9, 3.6], "r²SCAN+rVV10": [-1.9, 0.8, 2.7], "optB88-vdW": [-0.4, 2.1, 3.8], "RPBE": [-0.2, 2.2, 3.9], "range": [1.7, 1.4, 1.2], "range_without_RPBE": [1.5, 1.3, 1.1]}}, "backward": {"rev-vdW-DF2_zero_point_change_to_the_top_eV": 0.02, "rev-vdW-DF2_prefactor_over_the_top_at_300_°C_per_s": "2.5e+13", "log10_rate_constant_per_s": {"rev-vdW-DF2": [2.6, 4.5, 5.9], "r²SCAN+rVV10": [4.1, 5.8, 6.9], "optB88-vdW": [1.8, 3.9, 5.3], "RPBE": [2.9, 4.8, 6.1], "range": [2.3, 1.9, 1.6], "range_without_RPBE": [2.3, 1.9, 1.6]}}}, "in_rev-vdW-DF2": {"apart": {"CH3C(CH3)CH3*": "C to 1 Al", "CH3C(CH2)CH3*": "C to 1 Al (×2)", "H*": "H to 1 Al"}, "along_the_path": {"before": {"eV_against_the_top_on_the_structures_mesh": -1.23, "parting_C10–H11_Å": 1.12, "bonded": "C to 1 Al"}, "top": {"eV_against_the_top_on_the_structures_mesh": 0.0, "parting_C10–H11_Å": 1.8, "bonded": "H to 1 Al"}, "after": {"eV_against_the_top_on_the_structures_mesh": -0.71, "parting_C10–H11_Å": 2.93, "bonded": "H to 1 Al"}}, "at_the_top": {"bonds_to_the_slab_Å": {"H11–Al(s)": [1.67]}, "own_bonds_Å": {"C1–C5": 1.52, "C5–C6": 1.52, "C5–C10": 1.39}, "bader_charge_e": -0.84, "bader_charges_e": {"C1": 0.02, "C5": -0.2, "C6": 0.02, "C10": -0.02}, "work_function_eV": {"clean": 3.36, "with_it": 3.3}, "largest_move_of_a_slab_atom_Å": 0.18, "wavenumbers_cm-1": "506i 43 76 81 163 177 232 241 319 364 406 421 468 778 838 888 927 957 1014 1024 1035 1229 1340 1342 1354 1412 1424 1425 1433 1473 1611 2886 2890 2939 2940 2969 2972 3042 3125", "structure_Å": "C1 0.00 0.00 3.04; H2 1.08 0.00 2.83; H3 -0.13 -0.28 4.11; H4 -0.46 -0.80 2.44; C5 -0.62 1.36 2.79; C6 -2.12 1.42 3.04; H7 -2.32 1.19 4.11; H8 -2.68 0.68 2.44; H9 -2.54 2.41 2.84; C10 0.13 2.48 3.09; H11 0.83 3.54 1.82; H12 1.17 2.39 3.39; H13 -0.36 3.41 3.39; Al(s) 1.01 3.81 0.18"}}, "run_times": ["a search for a fragment's poses with the learned potential PET-MAD (97 atoms): 347 s on 16 vCPUs (AMD EPYC).", "a search for a step's saddles with the learned potential PET-MAD (97 atoms): 1,263 s on 16 vCPUs (AMD EPYC).", "rev-vdW-DF2 search for a saddle and its ends in our DFT code, with the learned potential PET-MAD choosing the steps, 2 runs (97 atoms): 461 to 656 s each on 16 vCPUs (AMD EPYC).", "rev-vdW-DF2 relaxation of a slab in our DFT code (84 atoms): 28 s on 16 vCPUs (AMD EPYC).", "rev-vdW-DF2 single point on a slab in our DFT code, with a search for lower electronic states, 3 runs (84 to 97 atoms): 19 to 228 s each on 16 vCPUs (AMD EPYC).", "r²SCAN+rVV10 single point on a slab in our DFT code, with a search for lower electronic states, 2 runs (84 to 97 atoms): 89 to 141 s each on 16 vCPUs (AMD EPYC).", "optB88-vdW single point on a slab in our DFT code, with a search for lower electronic states, 2 runs (84 to 97 atoms): 42 to 50 s each on 16 vCPUs (AMD EPYC).", "RPBE single point on a slab in our DFT code, with a search for lower electronic states, 2 runs (84 to 97 atoms): 21 to 55 s each on 16 vCPUs (AMD EPYC).", "searches for saddles and their ends with a learned potential, and not DFT (97 atoms): 5 s on one shared H100.", "rev-vdW-DF2 force constants of an adsorbate by finite differences in our DFT code, 3 runs (97 atoms): 422 to 455 s each on 16 vCPUs (AMD EPYC)."]}